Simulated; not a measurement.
{"formula": "Cr2Ga", "space_group": "I4/mmm", "property": "relaxed structure and formation energy", "method": {"name": "r²SCAN", "program": "dft", "known_error": "On magnetic metals in our tests, it missed measured formation enthalpies by 0.08 eV per atom and volumes by 2% on average. Its competing phases and elements may have used any of our builds. Put on one zero, their energies agreed within 0.13 meV per atom in nine of ten, but about one magnetic run in fifty ended in another state."}, "notes": ["A learned potential took the relaxation's first steps, and DFT finished it. No distortion of lower symmetry was looked for, except any that an order of spins or orbitals brings, so the crystal may be unstable against one.", "The hull is built from a list of measured and predicted phases of these elements, in the same method. Most of those were relaxed by a learned potential and then loosely by DFT, which in a few left the potential's cell as it was.", "In our tests the cohesive energies of 22 transition metals missed by 0.4 eV per atom on average, and a compound carries its elements' errors in proportion.", "The states at the Fermi level are averaged over about 0.1 eV.", "Our list of phases has no other structure of this formula, so none was compared.", "r²SCAN puts the magnetic metals Cr, Fe and Co too low in energy beside many of their compounds, so one that has been made can seem unstable, most of all where that element is among its competing phases. In our tests, the formation energies of CoSb, Co₂P, Zr₂Co, HfCo₂, FeGe, FeSi and Cr₃Si lay about 0.1 to 0.2 eV per atom above measured ones, but those of Pt's alloys with Cr or Fe (CrPt₃, FePt, FePt₃ and Fe₃Pt) lay about as far below.", "r²SCAN can give a metal moments that are too large, or that the real one lacks, and can choose the wrong order.", "r²SCAN's large moments on Cr made several metals' volumes over 5% too large in our tests."], "values": {"formation_energy_eV_per_atom": -0.078, "energy_above_hull_meV_per_atom": 13, "cohesive_energy_eV_per_atom": 3.35, "band_gap_eV": 0.0, "states_at_fermi_level_per_eV_per_atom": 0.23, "unenhanced_sommerfeld_coefficient_mJ_per_K2_per_mol_of_atoms": 0.54, "density_g_per_cm3": 7.09, "volume_Å3_per_atom": 13.57, "magnetic_order": "antiferromagnetic", "kind_of_order_is_decided_in_this_method": true, "net_moment_μB_per_formula_unit": 0.0, "dimensions_of_bonding": 3, "is_polar": false, "nearest_neighbours_Å": {"Cr–Cr": 2.55, "Cr–Ga": 2.63}, "neighbours": {"Cr": "9 Cr (4 at 2.55 and 5 at 3.04 Å) and 5 Ga (4 at 2.63 and 1 at 2.89 Å)", "Ga": "10 Cr (8 at 2.63 and 2 at 2.89 Å) and 4 Ga at 3.04 Å"}, "lowest_mixture_of_other_formulas": [{"formula": "Cr4Ga", "space_group": "I4/m", "share_of_atoms": 0.556, "formation_energy_eV_per_atom": -0.062, "structure_is_from": "Alexandria"}, {"formula": "CrGa", "space_group": "P4/mmm", "share_of_atoms": 0.444, "formation_energy_eV_per_atom": -0.126, "structure_is_by_analogy": true}], "energy_above_that_mixture_meV_per_atom": 13}, "structure": {"cell": {"a": 3.036, "c": 8.832}, "sites": [["Cr", "4e", 0, 0, 0.3277], ["Ga", "2a", 0, 0, 0]], "relaxed_in": "r²SCAN", "before_relaxation": {"source": "a calculated one, made by putting other elements into a structure from the Materials Project or the Crystallography Open Database and relaxing it with the learned potential PET-OMat", "space_group": "I4/mmm", "cell": {"a": 2.963, "c": 8.612}, "sites": [["Cr", "4e", 0, 0, 0.317], ["Ga", "2a", 0, 0, 0]]}}, "notes_on_the_results": {"notes": ["The formation energy is relative to antiferromagnetic bcc Cr and α-Ga.", "The relaxed crystal is itself among the listed phases, one built by analogy.", "It has no gap, as the valence and conduction bands overlap, by at least 0.48 eV."]}, "run_times": {"relaxation_and_ground_state": ["The learned potential PET-OMat, first guess at the structure, which DFT may not use (3 atoms): 7 s on 4 vCPUs (Intel Xeon).", "r²SCAN single point (3 atoms, 243 k-points, spin-polarised): 3 s on 4 vCPUs (AMD EPYC 9R45).", "r²SCAN relaxation, 3 runs (3 atoms): from 11 s (972 k-points, spin-polarised, 7 steps) to 19 s (972 k-points, spin-polarised, 6 steps) on 4 vCPUs, summing to 45 s.", "r²SCAN single point, 26 runs: from 4 s (3 atoms, 972 k-points, light settings) to 24 s (6 atoms, 576 k-points, spin-polarised, light settings) on 4 vCPUs (AMD EPYC), summing to 3.8 min.", "r²SCAN relaxation, 7 runs (spin-polarised): from 10 s (3 atoms, 864 k-points, 2 steps) to 18 s (3 atoms, 864 k-points, 9 steps) on 4 vCPUs (AMD EPYC), summing to 1.8 min.", "r²SCAN relaxation (6 atoms, 432 k-points, spin-polarised, 10 steps): 14 s on 16 vCPUs (AMD EPYC).", "r²SCAN single point with band energies, 2 runs (6 atoms, 1,024 k-points, spin-polarised): 9 s (bands at 247 k-points) and 13 s (bands at 768 k-points) on 16 vCPUs (AMD EPYC).", "r²SCAN single point with band energies (6 atoms, 1,024 k-points, bands at 16 k-points, spin-polarised): 14 s on 4 vCPUs (AMD EPYC).", "Together these used 37 vCPU-minutes."]}}